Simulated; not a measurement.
{"formula": "Y3Ga3Si", "space_group": "Imm2", "property": "electric field gradients and quadrupole couplings", "method": {"name": "r²SCAN", "program": "dft", "known_error": "In our tests on 74 crystals, none a known magnet or with a U, 83 quadrupole couplings lay typically 10% from the measured ones, but small ones can be far off, and in four salts with nearly degenerate d orbitals Fe's Mössbauer splittings were mostly 1.6 to 3 times too large."}, "notes": ["The gradients are for atoms at rest. Vzz is the tensor's principal value of largest size. A coupling is the size of eQVzz/h, for the isotope's tabulated quadrupole moment Q (Stone, IAEA, INDC(NDS)-0833, 2021). A site's number counts its element's sites in the structure's order.", "The gradients are those of the magnetic state, whose order, uneven filling of the orbitals or slight distortion can give a site a gradient or an asymmetry that the structure's symmetry forbids. Where it makes a site's atoms differ, the largest is given. An NQR line leaves out the hyperfine field of that order, which would split it."], "caution": "Some of these results are doubtful; see the notes after them.", "values": {"sites": {"Y1": {"Vzz_1e21_V_per_m2": 2.03, "asymmetry": 0.2}, "Y2": {"Vzz_1e21_V_per_m2": 1.75, "asymmetry": 0.77}, "Y3": {"Vzz_1e21_V_per_m2": 1.99, "asymmetry": 0.4}, "Ga1": {"Vzz_1e21_V_per_m2": -2.8, "asymmetry": 0.6, "Vzz_axis": "along b", "isotope": "69Ga", "quadrupole_coupling_size_MHz": 11.6, "highest_NQR_line_MHz": 6.13}, "Ga2": {"Vzz_1e21_V_per_m2": 1.09, "asymmetry": 0.75, "Vzz_axis": "along c", "isotope": "69Ga", "quadrupole_coupling_size_MHz": 4.49, "highest_NQR_line_MHz": 2.45}, "Ga3": {"Vzz_1e21_V_per_m2": -0.26, "asymmetry": 0.9, "Vzz_axis": "along a", "isotope": "69Ga", "quadrupole_coupling_size_MHz": 1.07, "highest_NQR_line_MHz": 0.602}, "Si": {"Vzz_1e21_V_per_m2": -1.73, "asymmetry": 0.48}}}, "structure": {"cell": {"a": 4.044, "b": 4.23, "c": 18.057}, "sites": [["Y", "2a", 0, 0, 0], ["Y", "2a", 0, 0, 0.3692], ["Y", "2b", 0, 0.5, 0.6819], ["Ga", "2a", 0, 0, 0.5396], ["Ga", "2a", 0, 0, 0.8285], ["Ga", "2b", 0, 0.5, 0.25], ["Si", "2b", 0, 0.5, 0.1181]], "relaxed_in": "r²SCAN", "starting_structure": "a calculated one from the Alexandria database"}, "ground_state": {"method": "r²SCAN", "program": "dft", "energy_above_hull_meV_per_atom": 33, "magnetic_order": "ferromagnetic", "kind_of_order_is_decided_in_this_method": false}, "notes_on_the_results": {"notes": ["At Ga3, a coarser mesh of k-points changes the gradient by 13%.", "By Löwdin's projections, Ga1's p orbital along the axis of Vzz holds 0.94 electrons, and the two across it 0.80 each on average; Ga2's p orbital along the axis of Vzz holds 0.87 electrons, and the two across it 0.84 each on average; Ga3's p orbital along the axis of Vzz holds 0.80 electrons, and the two across it 0.84 each on average. These counts move charge from anions to cations, so they compare only between sites with like neighbours, and to about 0.03 electron. In our tests an imbalance of under 0.2 electron followed the gradient poorly.", "At Y1, Y2, Y3 and Si, a coarser mesh of k-points may change the gradient by up to a quarter, or by 0.04 × 10²¹ V/m² where it is small.", "Where the asymmetry is near 1, Vzz's sign and axis say little.", "The remaining notes are on the crystal's structure and ground state.", "The magnetic order is undecided, since a rougher run with opposed spins, which are slight within the atomic spheres, ended near or below parallel spins and wasn't followed up. DFT often gives a metal weak moments that the real one lacks, so this one's may not be real."]}, "run_times": {"this_property": ["r²SCAN single point with electric field gradients, 2 runs (7 atoms, spin-polarised): 64 s (1,296 k-points) and 1.9 min (2,700 k-points) on 16 vCPUs (AMD EPYC).", "r²SCAN single point (7 atoms, 576 k-points, spin-polarised): 40 s on 16 vCPUs (AMD EPYC).", "Together these used 59 vCPU-minutes."]}}